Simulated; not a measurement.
{"formula": "YRu4P12", "space_group": "Im-3", "property": "electric field gradients and quadrupole couplings", "method": {"name": "r²SCAN", "program": "dft", "known_error": "In our tests on 74 crystals, 83 quadrupole couplings of various elements lay typically 10% from the measured ones, and within 25% four times in five, though small ones can be far off."}, "notes": ["The gradients are for atoms at rest. Vzz is the tensor's principal value of largest size. A coupling is the size of eQVzz/h, for the isotope's tabulated quadrupole moment Q (Stone, IAEA, INDC(NDS)-0833, 2021)."], "caution": "Some of these results are doubtful; see the notes after them.", "values": {"sites": {"Y": {"Vzz_1e21_V_per_m2": 0.0}, "Ru": {"Vzz_1e21_V_per_m2": 8.81, "asymmetry": 0.0, "Vzz_axis": "along ⟨111⟩", "isotope": "101Ru", "quadrupole_coupling_size_MHz": 98.0, "highest_NQR_line_MHz": 29.4}, "P": {"Vzz_1e21_V_per_m2": -5.68, "asymmetry": 0.6}}}, "structure": {"cell": {"a": 8.052}, "sites": [["Y", "2a", 0, 0, 0], ["Ru", "8c", 0.25, 0.25, 0.25], ["P", "24g", 0, 0.1427, 0.357]], "relaxed_in": "r²SCAN", "starting_structure": "a calculated one from the Materials Cloud three-dimensional crystals database, as copied in the data set Massive Atomic Diversity"}, "ground_state": {"method": "r²SCAN", "program": "dft", "energy_above_hull_meV_per_atom": 50, "magnetic_order": "none"}, "notes_on_the_results": {"notes": ["Among the atoms of Ru, Vzz lies along 4 different directions.", "By Löwdin's projections, Ru's d orbitals hold 7.48 electrons, and dxy + dx²−y² − (dxz + dyz)/2 − dz² is −0.02, with z along the axis of Vzz. These counts move charge from anions to cations, so they compare only between sites with like neighbours, and to about 0.03 electron. A positive imbalance makes Vzz more positive, but uneven p orbitals, which aren't counted, often outweigh it.", "At P, a coarser mesh of k-points may change the gradient by up to a quarter, or by 0.04 × 10²¹ V/m² where it is small."]}, "run_times": {"this_property": ["r²SCAN single point with electric field gradients (17 atoms, 9×9×9 k-mesh): 8 s on 16 vCPUs (Intel Xeon).", "r²SCAN single point with electric field gradients (17 atoms, 7×7×7 k-mesh): 14 s on 4 vCPUs (AMD EPYC).", "r²SCAN single point (17 atoms, 7×7×7 k-mesh): 10 s on 4 vCPUs (AMD EPYC).", "Together these used 3.7 vCPU-minutes."]}}